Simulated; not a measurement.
{"formula": "CsI2", "space_group": "C2/m", "property": "effective masses", "method": {"name": "r²SCAN+rVV10 without spin–orbit coupling or phonons, as the bare bands' conductivity masses, averaged over each edge's carriers at 300 K", "program": "The DFT code and BoltzTraP2 26.3.1", "known_error": "In our tests against HSE06 with spin–orbit coupling, r²SCAN's mean masses were 8% off for the electrons of 12 semiconductors and 13% off for the holes of nine, which were mostly too light."}, "notes": ["A carrier's mass is the harmonic mean over directions.", "The distance to the next band is the least at one k-point, among the states within 0.1 eV of the edge.", "Spin–orbit coupling on its heavy atoms can change the masses markedly.", "Values are capped at 50 mₑ. A heavier mass is only rough, and the interpolation's noise can make it far too light.", "Coordinates of k are in the reciprocal axes of the conventional cell.", "The remaining notes are on the crystal's structure and ground state.", "The gap of a halide in r²SCAN+rVV10 is typically 25 to 35% too narrow, by our tests."], "structure": {"cell": {"a": 9.924, "b": 7.042, "c": 9.447, "beta": 90.44}, "sites": [["Cs", "4i", 0.2244, 0, 0.2346], ["I", "4i", 0.1512, 0, 0.8373], ["I", "4i", 0.3946, 0, 0.6056]], "relaxed_in": "r²SCAN+rVV10", "starting_structure": "a calculated one from the Alexandria database"}, "values": {"electron_mass_mₑ": 0.51, "electron_masses_by_direction_mₑ": {"along [10−1]": 0.17, "at 3° from [101]": 39, "along b": 48}, "electron_density_of_states_mass_mₑ": 4.6, "effective_density_of_conduction_states_at_300_K_per_cm3": 2.5e+20, "conduction_bottom_at": "zone-boundary point k = (0, 0, 0.5)", "distance_to_the_next_conduction_band_eV": 2.45, "hole_mass_mₑ": 0.39, "hole_masses_by_direction_mₑ": {"along [10−1]": 0.13, "along b": "over 50", "at 3° from [101]": "over 50"}, "hole_density_of_states_mass_mₑ": 5.4, "effective_density_of_valence_states_at_300_K_per_cm3": 3.2e+20, "valence_top_at": "near k = (0, 0.68, 0.5)", "distance_to_the_next_valence_band_eV": 0.39}, "ground_state": {"method": "r²SCAN+rVV10", "program": "dft", "energy_above_hull_meV_per_atom": 51, "magnetic_order": "none"}, "notes_on_the_results": {"notes": ["Holes, whose edge lies at a point near k = (0, 0.68, 0.5): 0.13 mₑ along [10−1], 54 along b and 63 at 3° from [101], with a harmonic mean of 0.39. Their density-of-states mass, with all bands and valleys, is 5.41 mₑ. At the edge's own wavevector, the next band lies 0.52 eV lower. Among the states within 0.1 eV of the edge, that vertical distance falls to about 0.39 eV."]}, "run_times": {"this_property": ["r²SCAN+rVV10 single point with band energies, 2 runs (6 atoms, 36 k-points): 15 s (bands at 2 k-points) and 25 s (bands at 53 k-points) on 4 vCPUs (Intel Xeon).", "r²SCAN+rVV10 single point with band energies, 5 runs (6 atoms, 36 k-points): from 11 s (bands at 267 k-points) to 33 s (bands at 320 k-points) on 16 vCPUs (Intel Xeon), summing to 96 s.", "BoltzTraP2, band interpolation and Boltzmann transport (6 atoms, 3 bands, 811 irreducible k-points): 27 s on 4 vCPUs (AMD EPYC).", "Together these used 30 vCPU-minutes."]}}